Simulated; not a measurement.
{"formula": "Ga2S3", "space_group": "Cc", "property": "point defect", "of": {"defect": "Cl on S's site", "site": ["S", "4a", 0.202, 0.0894, 0.6343]}, "method": {"name": "r²SCAN supercell at one k-point, searched from several starting structures in PBEsol, corrected for its size, and set against HSE06's band edges", "program": "VASP 6.6.1, with our DFT code for the band edges and the permittivity, and pydefect 0.10.1 for the correction", "known_error": "Twenty donors' levels were 0.15 eV from measured ones on average, but the seven deeper than 0.1 eV were 0.4 off and the worst 1.4; formation energies were 0.5 eV off for Schottky and Frenkel pairs, nearly all in halides, and a like calculation of neutral oxygen vacancies was 0.8 eV off."}, "notes": ["The remaining notes are on the crystal's structure and ground state.", "The gap in r²SCAN is typically 20 to 30% too narrow, by our tests."], "caution": "Some of these results are doubtful; see the notes after them.", "values": {"host_band_gap_eV": 2.94, "stable_charges": null, "transition_levels": [{"charges": "+1/0", "above_valence_band_eV": null, "below_conduction_band_eV": null}, {"charges": "0/-1", "above_valence_band_eV": null, "below_conduction_band_eV": null}], "formation_energy_with_fermi_level_at_valence_band_top_eV": {"+1": -0.89, "0": null, "-1": 3.46, "-2": 6.69, "-3": 9.96}, "formation_energy_with_fermi_level_in_mid_gap_eV": null, "growth_for_these_energies": {"favours_the_defect": "most", "chemical_potentials_from_elements_at_0_K_eV": {"Cl": -1.65, "S": -0.95}, "in_equilibrium_with": ["solid GaS from the Materials Project", "solid GaSCl (structure by analogy)"]}, "unpaired_electrons": {"+1": 0, "0": 1, "-1": 0}}, "structure": {"cell": {"a": 11.254, "b": 6.459, "c": 7.059, "beta": 121.07}, "sites": [["Ga", "4a", 0, 0.0663, 0], ["Ga", "4a", 0.159, 0.4024, 0.4902], ["S", "4a", 0.0304, 0.4128, 0.1076], ["S", "4a", 0.202, 0.0894, 0.6343], ["S", "4a", 0.3631, 0.4129, 0.117]], "relaxed_in": "r²SCAN", "starting_structure": "a measured one from the Crystallography Open Database"}, "ground_state": {"method": "r²SCAN", "program": "our DFT code", "energy_above_hull_meV_per_atom": 0, "magnetic_order": "none"}, "notes_on_the_results": {"notes": ["Charges from +1 to −3 were calculated, in a supercell of 50 atoms whose images lie 9.7 Å apart. There, at one mean-value k-point, away from Γ, VASP relaxed 20 defect structures with PBEsol, and then, with r²SCAN, the best at each charge that the defect held. A relaxation stops, often at its first step in the second functional, once it is predicted to gain under 4 meV more in the first or 8 meV in the second, and that gain is counted. One that runs out of steps may have up to 50 meV left. The size correction (after Kumagai and Oba) uses a static permittivity of 7.8 to 11.7 by axis. Of three sites it is on the one that is lowest at a charge of +1, by 0.18 and 0.57 eV in PBEsol. Its other charges were started only there, and on another site its levels may differ.", "Aligned by the mean electrostatic potential, HSE06's valence-band top lies 0.42 eV below r²SCAN's, and its conduction-band bottom 0.20 eV above r²SCAN's, whose gap is 2.33 eV with the supercell's settings. Unless it is said below, a deep level stays put while those edges move, so its depth changes by that edge's shift.", "The charges' crossing (+1/−1) lies 2.17 eV above the valence-band top.", "At a charge of +1, it has 2 Ga at 2.32 Å, where S had 2 Ga at 2.20 Å. At a charge of −1, it has 1 Ga at 2.24 Å, where S had 2 Ga at 2.20 Å, and lies 1.0 Å off the site. At a charge of 0 the defect has the localised electron. 43% of its orbital is on one Ga, with 33% in all on three S and 12% on one Cl nearby. The Ga's 3 bonds to S, of 2.27 Å, lengthen by 0.15 Å, and its bond to Cl, of 2.32 Å, lengthens by 0.31 Å.", "At a charge of −3 it or the atoms near it can rearrange, but the best such structure that was found misses being stable by 0.61 eV where it comes nearest: it has 2 Ga at 2.43 to 2.71 Å, where S had 2 Ga at 2.20 Å, and lies 1.6 Å off the site, and one Ga atom has moved 1.6 Å away from the defect's site.", "The following capture's numbers are only for information, and aren't settled, since the energy of one of its two charges isn't. At a charge of 0 the defect can capture a hole from the valence-band top, which frees 2.11 eV. The atoms then move, by 4.5 amu^½ Å in mass-weighted distance, and give 1.03 eV to phonons, so the emission peaks at 1.08 eV. Of that relaxation, 0.14 eV is the correction for the cell's size, mostly for the ions' polarisation beyond it. The motion and its forces are only those within the cell. By the forces that set off that motion, the phonons' mean energy is 28 meV, and so the Huang–Rhys factor is 37. That makes the band 0.40 eV wide at half its height in the cold, and 0.57 eV at 300 K. The two states' parabolas cross 0.28 eV up, which is the classical barrier to capture without light. Any error in HSE06's gap passes into these energies.", "At a charge of 0 the electron is loosely trapped. In our tests such ones came out up to 1.1 eV deeper than in HSE06, so that charge's energy and levels aren't settled. That charge may be the lowest in mid-gap, so the energy there isn't settled.", "These numbers aren't settled, and are only for information. The charges that came out stable are +1, 0 and −1. With the Fermi level at the valence-band top, the formation energy came out at 1.22 eV at a charge of 0. A localised carrier's energy is from an orbital of the distorted cell without it, and moves with its band edge from r²SCAN to HSE06. Counted from the valence-band top, the runs put the level (+1/0) at 2.11 eV and the level (0/−1) at 2.24 eV. In mid-gap the formation energy came out at 0.59 eV.", "Cl₂ is taken as no richer than at 1000 K and 1 bar, and all else is at 0 K. With the Fermi level less than 0.89 eV above the valence-band top its energy is below zero, so it would form until it had pushed the Fermi level back.", "The size correction reaches 1.5 eV, so the energy at a charge of −3 is less sure. Only the nearest neighbours are listed, so longer bonds may be left out. HSE06 often makes so wide a gap too narrow, by a few tenths of an eV or, in the widest, by over 2 eV, so levels may lie further from one edge or both than is given, and one just inside the true gap may be missed. The edges' error also passes into the formation energies of charged states, and of those with a shallow or localised carrier."]}, "run_times": {"this_property": ["Our DFT code, r²SCAN single point (10 atoms, 48 k-points): 10 s on 4 vCPUs (AMD EPYC).", "Our DFT code, HSE06 single point with band energies (10 atoms, 48 k-points, bands at 3 k-points): 65 s on 16 vCPUs (AMD EPYC).", "Our DFT code, r²SCAN single point with band energies (10 atoms, 100 k-points, bands at 4 k-points): 10 s on 4 vCPUs (AMD EPYC).", "Our DFT code, r²SCAN DFPT Γ-point phonons, permittivity and Born charges with their ground state (10 atoms, 72 k-points, further k-points of its own for the field's response): 42 s on 16 vCPUs (AMD EPYC).", "pydefect, finite-size charge corrections, 24 runs: 2 to 4 s each on 4 vCPUs, summing to 64 s.", "Its runs, timed or not, include those on the perfect crystal, and any on an element, but not those behind its hull of competing phases."]}}